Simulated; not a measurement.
{"formula": "Sr2CaWO6", "space_group": "Pmmn", "property": "large polarons", "method": {"name": "r²SCAN, by Fröhlich's model and Feynman's solution of it, from the band masses, the Born charges and the vibrations at Γ", "program": "dft", "known_error": "In our tests on six simple semiconductors and halides, the electrons' coupling lay within 20% of the value that follows from measurements in five (listed by Devreese, arXiv:cond-mat/0004497) and was half of it in CuCl (whose measured phonon we took from memory), and holes, edges of d or f bands and compounds of Pb, Bi or Po weren't tested."}, "notes": ["Spin–orbit coupling is left out. Where an edge is made of the levels of W, other than s levels, it can change that carrier's mass severalfold, and the other values change with the mass.", "Masses are in electron masses, at the polar phonons' energy from each band edge, and α is the Fröhlich coupling. The model leaves out short-range forces, which can trap a carrier whatever its α.", "Here k is in the reciprocal vectors of the cell that is given.", "The remaining notes are on the crystal's structure and ground state.", "A real form can lie above another if it is made at high pressure or temperature. DFT can also misrank two forms, as r²SCAN puts rutile above anatase, and hcp Co above bcc.", "In a wide-gap oxide of Ti, V, Nb, Ta, Mo or W, the gap in r²SCAN is typically 0 to 15% below the measured edge of absorption, by our tests."], "caution": "Some of these results are doubtful; see the notes after them.", "structure": {"origin_choice": 2, "cell": {"a": 5.78, "b": 8.243, "c": 5.98}, "sites": [["Sr", "4e", 0.25, 0.0115, 0.2105], ["Ca", "2a", 0.25, 0.25, 0.731], ["W", "2b", 0.25, 0.75, 0.7589], ["O", "4e", 0.25, 0.5186, 0.7777], ["O", "4f", 0.5089, 0.25, 0.4519], ["O", "4f", 0.5191, 0.25, 0.0019]], "relaxed_in": "r²SCAN", "starting_structure": "a calculated one from the Materials Project"}, "values": {"electron_frohlich_coupling": null, "electron_polaron_binding_meV": null, "electron_polaron_mass_m_e": null, "hole_frohlich_coupling": null, "hole_polaron_binding_meV": null, "hole_polaron_mass_m_e": null, "mean_longitudinal_polar_phonon_meV": null}, "ground_state": {"method": "r²SCAN", "program": "dft", "energy_above_hull_meV_per_atom": 65, "magnetic_order": "none"}, "notes_on_the_results": {"notes": ["A vibration at Γ is imaginary, at 168i cm⁻¹, so the crystal would distort. That vibration's kinetic energy is 100% O.", "ε∞ is 3.94. What follows is for the undistorted crystal, and leaves out any vibration that stays imaginary with the long wave's own field. By the others, 1/ε∞ − 1/ε₀, as a mean over directions, is 0.244. The longitudinal polar modes that screen most lie between 16 and 97 meV. One mean stands for them only roughly. Of all this, only ε∞ counts as a value.", "Electrons, at a point near k = (0.46, 0, 0.48): the conductivity mass is 1.3, and α uses ⟨√m⟩² = 1.4, over 2 bands. Summed over the polar modes, α is 5.13, and with a mean phonon of 49 meV the length √(ħ/2mω) is 7.4 Å. The polaron is bound by 274 meV, and its mass is 7.4. With the band's anisotropy, the coupling is taken to add to the polaron's mass as α = 5.76 would in a round band. The bands' mixing, which is left out, would make the polaron heavier. By direction and band, the masses run from about 0.73 to 4.4 or more, so one mass stands for them only roughly. The polaron's mass is unsure, since at so strong a coupling it rises steeply with any error in α, and the carrier may trap itself. None of these numbers for the electrons counts as a value, since the crystal would distort, and since in r²SCAN another valley at Γ, or a flat stretch of the band, lies within 0.05 eV of their edge, and the model leaves that out.", "Holes, at Γ: the conductivity mass is 2.0, and α uses ⟨√m⟩² = 2.4, over 3 bands. Summed over the polar modes, α is 6.69, and with a mean phonon of 50 meV the length √(ħ/2mω) is 5.7 Å. The polaron is bound by 380 meV, and its mass is 76. With the band's anisotropy, the coupling is taken to add to the polaron's mass as α = 8.26 would in a round band. The bands' mixing, which is left out, would make the polaron heavier. By direction and band, the masses run from about 1.0 to 43 or more, so one mass stands for them only roughly. The polaron's binding and mass are unsure, since so strongly coupled a carrier may well trap itself and hop, which a large polaron's model doesn't describe. Another valley at a point near k = (0.43, 0, 0.48), 0.10 eV further from the gap, is left out. None of these numbers for the holes counts as a value, since the crystal would distort.", "The remaining notes are on the crystal's structure and ground state.", "The crystal's relaxation began in space group Pmm2 with 20 atoms in the primitive cell, and ended within 0.03 Å of the higher symmetry of space group Pmmn.", "The crystal lies 65 meV per atom above another structure of this formula, a measured one (COD 2104688) in space group P2_1/c."]}, "run_times": {"this_property": ["r²SCAN DFPT Γ-point phonons, permittivity and Born charges with their ground state (20 atoms, 36 k-points, further k-points of its own for the field's response): 39 s on 16 vCPUs (AMD EPYC).", "r²SCAN single point with band energies, 2 runs (20 atoms, 36 k-points): 9 s (bands at 197 k-points) and 9 s (bands at 56 k-points) on 16 vCPUs (AMD EPYC).", "r²SCAN single point with band energies, 6 runs (20 atoms, 36 k-points): from 19 s to 22 s (both of those: bands at 1 k-point) on 4 vCPUs (Intel Xeon), summing to 2.0 min.", "Together these used 23 vCPU-minutes."]}}